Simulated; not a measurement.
{"material": "amorphous SiO₂/largely crystalline HfO₂ with an oxide layer of Tl, at 10.9×10¹⁴ cations/cm²", "family": "thinner and thicker dipole layers between amorphous silica and largely crystalline hafnia", "design": {"dopant": "Tl", "codopant": null, "share": 50, "cations": 12}, "added_cations_1e14_per_cm2": {"Tl": 10.88}, "method": "Learned potentials made this structure. NEP89 quenched the two films, and PET-MAD relaxed them, and then, with every mass set to 25 u, melted the middle of the stack at 5000 K, held it at 3200 K for 4.5 ps, cooled it to 1400 K in 9 ps and then to 100 K, and relaxed it. r²SCAN at 500 eV (PAW, Γ point, dipole correction) then relaxed it for up to 12 steps, towards 0.12 eV/Å. Atoms tagged 0 stayed where the potentials put them, and those tagged 2 moved as one body. The undoped stacks' and crystalline oxides' values were calculated beforehand in the DFT code, with the same PAW files. A threshold shift is the vacuum step of a blank, which is the same stack with a layer of HfO₂, less this stack's. The blank's layer has as many cations as this one. What HSE06 adds to the blank is taken from a blank with eight. No cell was tested for whether bonds still join the silica to the hafnia.", "check_against_measurements": "At this dose the method failed its check. With La, Al and Y, mean shifts from the blank were 0.37 V off, where predicting no shift gives 0.29, though the three came out in the measured order. From the stack with no layer, which wasn't the check's zero, they were 0.20 V off. The measured values were interpolated or scaled from other doses, and the other elements and quantities are unchecked at this one. No measured shift was compared for Tl.", "limits": "There is no silicon channel, gate metal or fixed charge, and the layer was put at the interface by hand. The potentials have no explicit long-range electrostatics. PET-MAD's energies favour large dipoles more than r²SCAN's do, so it probably exaggerates differences between layers. The slab's free faces can set its gap. The melt's height is fixed by an assumed volume for each oxide, which the added thickness mostly repeats.", "note": "This is one small glass. Its step scatters from glass to glass by 0.6 to 1.2 V, depending on the layer, so only the mean of many is a prediction. A state's shares are as the DFT code divides it among the atoms, and another division would give other shares.", "zero_of_the_shifts": "The blank only adds HfO₂ to HfO₂, which should shift nothing, yet its vacuum step lies 0.41 ± 0.05 V from that of the stack with no layer, for an unknown cause. So the zero of these shifts is unsure by about that much, and those from the blank were mostly more negative than the measured ones.", "threshold_shift_of_all_cells_V": {"mean": -1.462, "standard_error": 0.076, "cells": 119, "mean_from_the_stack_with_no_layer": -1.042}, "r2SCAN": {"vacuum_step_hafnia_less_silica_eV": -0.28, "slab_gap_eV": 2.797, "highest_filled_state_shares": {"Si": 0.0, "O": 0.6, "Hf": 0.04, "Tl": 0.35}, "lowest_empty_state_shares": {"Si": 0.01, "O": 0.27, "Hf": 0.03, "Tl": 0.69}, "threshold_shift_V": -2.281, "largest_force_left_eV_per_angstrom": 0.04, "dopants": {"Tl": {"effective_coordination_number": 3.55, "oxygen_bond_angstrom": 2.65, "share_of_its_oxygens_on_Si": 0.53, "share_of_its_oxygens_on_Hf": 0.56}}, "Si_O_Si_bridges": 44, "oxygens_on_one_Si": 8, "O_O_bonds": 0}, "structure_from_the_learned_potentials": {"cell_angstrom": [10.5, 10.5, 30.0], "elements": "Si O O O O O Si Si Si O O Si O O O O Si O Si O O Si Si O O O Si O O Si O O Si Si O Si O Si O O Si Si Si O O O O O Si O O O O O O O O O Si O O O Si O Si O Si O O O Si O Hf Hf Hf O O O O O O O O O O O O Hf Hf Hf O O Hf Hf Hf O Hf Hf O Hf Hf O O O O O Hf O O O Hf Hf O Hf O O O Hf O Hf O O O O O O O O Hf O O O O O O Hf Hf Hf O Hf O O O O Tl Tl Tl Tl Tl O Tl O Tl Tl O O Tl O Tl O Tl Tl", "tags": "111000101110100101011000000101000111100011001001010100101011011010010101222211222112211111121122212121211122111121112212211112222212212122211122111111111111111111", "positions_angstrom": [[9.446, 5.526, 11.246], [8.912, 5.586, 9.699], [4.46, 9.382, 11.593], [1.648, 9.165, 5.443], [3.771, 7.743, 5.065], [7.476, 1.032, 5.706], [2.866, 1.951, 12.084], [8.667, 5.42, 8.119], [8.557, 10.295, 13.168], [9.939, 9.865, 12.288], [6.104, 1.772, 14.662], [5.131, 8.196, 5.852], [1.387, 6.132, 13.852], [7.151, 5.95, 7.999], [3.136, 3.356, 7.008], [8.208, 5.406, 12.224], [9.757, 3.975, 6.096], [8.496, 9.79, 14.719], [4.71, 3.02, 6.98], [1.607, 0.919, 12.166], [1.93, 4.135, 9.298], [0.182, 9.459, 6.059], [2.316, 7.725, 5.761], [6.136, 0.165, 7.728], [9.752, 8.157, 5.721], [8.655, 4.036, 7.285], [6.038, 0.501, 6.168], [1.759, 9.469, 10.577], [9.465, 2.635, 5.291], [1.572, 4.315, 10.87], [4.958, 1.707, 6.042], [1.26, 6.576, 5.342], [10.224, 6.617, 5.906], [3.12, 8.658, 11.007], [3.836, 1.719, 13.321], [4.746, 1.594, 9.617], [10.47, 4.248, 11.128], [5.891, 5.716, 7.01], [1.317, 1.88, 8.31], [0.708, 3.971, 6.814], [5.74, 10.067, 9.175], [4.716, 0.977, 14.51], [0.189, 0.71, 8.468], [9.818, 6.382, 7.478], [6.327, 4.571, 20.58], [0.458, 9.828, 7.634], [9.933, 0.17, 5.343], [6.148, 0.92, 10.145], [9.016, 1.282, 6.059], [3.744, 2.114, 10.741], [6.062, 6.858, 5.836], [10.368, 0.548, 10.037], [9.345, 1.273, 7.68], [4.539, 5.926, 7.902], [4.14, 0.128, 9.13], [2.402, 7.455, 7.371], [10.397, 6.818, 11.692], [9.585, 5.311, 5.168], [0.65, 10.411, 11.326], [3.544, 7.697, 9.742], [4.741, 8.423, 7.422], [2.475, 7.922, 12.33], [1.414, 6.668, 12.363], [5.104, 2.772, 8.524], [5.672, 9.116, 12.728], [5.697, 9.625, 5.345], [1.774, 3.389, 7.879], [2.175, 5.746, 11.242], [5.662, 4.224, 6.41], [3.791, 0.906, 15.814], [3.788, 7.325, 8.178], [6.335, 8.692, 9.643], [4.434, 4.542, 24.495], [7.934, 9.794, 24.514], [6.184, 1.877, 23.399], [7.934, 0.762, 23.121], [2.684, 7.231, 21.3], [9.674, 9.854, 21.15], [6.186, 8.5, 24.883], [4.435, 3.289, 22.911], [7.938, 8.543, 22.928], [7.782, 10.121, 19.545], [0.385, 2.291, 19.08], [6.182, 5.689, 24.928], [6.181, 0.443, 24.935], [2.674, 2.517, 21.147], [6.236, 2.001, 21.226], [9.876, 6.023, 19.481], [4.35, 8.729, 20.733], [2.676, 6.327, 19.576], [8.291, 7.282, 19.172], [4.434, 0.761, 23.113], [9.874, 2.994, 17.336], [0.798, 3.284, 20.781], [4.433, 9.796, 24.51], [0.934, 0.763, 23.114], [0.934, 4.543, 24.501], [7.854, 3.399, 20.854], [4.436, 8.541, 22.927], [6.34, 1.055, 19.007], [7.932, 4.541, 24.499], [8.514, 2.995, 15.846], [2.684, 0.446, 24.931], [9.483, 4.571, 20.835], [5.098, 10.14, 19.62], [1.222, 4.9, 19.737], [2.686, 7.132, 23.408], [9.68, 3.25, 24.874], [6.539, 0.614, 17.093], [8.041, 2.329, 19.141], [4.603, 3.351, 20.668], [0.858, 8.815, 20.728], [9.687, 8.502, 24.884], [8.055, 8.501, 20.76], [9.759, 7.31, 21.284], [0.99, 2.909, 16.247], [7.934, 6.017, 23.115], [9.683, 1.88, 23.403], [9.505, 4.878, 17.922], [9.685, 7.133, 23.409], [2.686, 5.69, 24.928], [4.042, 7.671, 19.031], [0.921, 7.376, 19.157], [6.184, 7.794, 21.227], [2.602, 9.791, 20.834], [2.685, 3.25, 24.866], [0.929, 3.29, 22.917], [9.685, 0.445, 24.935], [2.684, 1.879, 23.397], [7.933, 3.29, 22.914], [4.849, 2.395, 18.944], [9.684, 5.69, 24.929], [0.936, 6.014, 23.115], [2.143, 3.384, 12.064], [0.934, 8.54, 22.927], [7.869, 1.152, 15.66], [0.934, 9.796, 24.51], [6.185, 7.132, 23.407], [6.183, 3.248, 24.868], [9.54, 0.712, 19.569], [9.656, 2.012, 21.29], [8.545, 1.388, 13.417], [4.435, 6.015, 23.11], [2.684, 8.502, 24.881], [7.763, 6.67, 14.317], [2.644, 0.687, 18.771], [9.778, 8.722, 17.036], [3.541, 6.619, 14.741], [6.874, 2.798, 12.391], [9.309, 0.911, 17.258], [8.669, 8.593, 9.71], [0.476, 9.944, 19.02], [4.951, 9.159, 16.904], [6.229, 5.89, 18.415], [7.206, 9.697, 12.386], [5.768, 7.544, 13.033], [3.592, 3.302, 16.791], [3.894, 4.821, 19.569], [1.311, 0.586, 15.54], [5.086, 9.945, 14.016], [10.393, 3.794, 14.103], [5.922, 6.109, 10.926]]}, "structure_after_r2SCAN": {"cell_angstrom": [10.5, 10.5, 30.0], "elements": "Si O O O O O Si Si Si O O Si O O O O Si O Si O O Si Si O O O Si O O Si O O Si Si O Si O Si O O Si Si Si O O O O O Si O O O O O O O O O Si O O O Si O Si O Si O O O Si O Hf Hf Hf O O O O O O O O O O O O Hf Hf Hf O O Hf Hf Hf O Hf Hf O Hf Hf O O O O O Hf O O O Hf Hf O Hf O O O Hf O Hf O O O O O O O O Hf O O O O O O Hf Hf Hf O Hf O O O O Tl Tl Tl Tl Tl O Tl O Tl Tl O O Tl O Tl O Tl Tl", "tags": "111000101110100101011000000101000111100011001001010100101011011010010101222211222112211111121122212121211122111121112212211112222212212122211122111111111111111111", "positions_angstrom": [[9.461, 5.512, 11.249], [8.937, 5.557, 9.691], [4.456, 9.364, 11.512], [1.648, 9.165, 5.443], [3.771, 7.743, 5.065], [7.476, 1.032, 5.706], [2.886, 1.891, 12.096], [8.667, 5.42, 8.119], [8.591, 10.076, 13.065], [9.985, 9.713, 12.19], [6.163, 1.582, 14.647], [5.131, 8.196, 5.852], [1.412, 6.122, 13.871], [7.151, 5.95, 7.999], [3.136, 3.356, 7.008], [8.204, 5.444, 12.2], [9.757, 3.975, 6.096], [8.481, 9.42, 14.544], [4.71, 3.02, 6.98], [1.651, 0.824, 12.128], [1.92, 4.116, 9.314], [0.182, 9.459, 6.059], [2.316, 7.725, 5.761], [6.136, 0.165, 7.728], [9.752, 8.157, 5.721], [8.655, 4.036, 7.285], [6.038, 0.501, 6.168], [1.773, 9.42, 10.488], [9.465, 2.635, 5.291], [1.574, 4.266, 10.902], [4.958, 1.707, 6.042], [1.26, 6.576, 5.342], [10.224, 6.617, 5.906], [3.114, 8.614, 10.976], [3.869, 1.633, 13.321], [4.745, 1.599, 9.62], [10.47, 4.22, 11.15], [5.891, 5.716, 7.01], [1.317, 1.88, 8.31], [0.708, 3.971, 6.814], [5.724, 10.068, 9.172], [4.766, 0.815, 14.466], [0.189, 0.71, 8.468], [9.818, 6.382, 7.478], [6.5, 4.102, 20.46], [0.458, 9.828, 7.634], [9.933, 0.17, 5.343], [6.14, 0.915, 10.142], [9.016, 1.282, 6.059], [3.765, 2.124, 10.757], [6.062, 6.858, 5.836], [10.379, 0.54, 10.033], [9.345, 1.273, 7.68], [4.539, 5.926, 7.902], [4.132, 0.152, 9.101], [2.402, 7.455, 7.371], [10.439, 6.784, 11.67], [9.585, 5.311, 5.168], [0.683, 10.34, 11.276], [3.543, 7.638, 9.739], [4.741, 8.423, 7.422], [2.472, 7.908, 12.304], [1.436, 6.641, 12.377], [5.104, 2.772, 8.524], [5.693, 9.025, 12.593], [5.697, 9.625, 5.345], [1.774, 3.389, 7.879], [2.214, 5.677, 11.298], [5.662, 4.224, 6.41], [3.851, 0.675, 15.768], [3.788, 7.325, 8.178], [6.304, 8.681, 9.607], [4.603, 4.057, 24.35], [8.103, 9.309, 24.368], [6.353, 1.392, 23.253], [8.103, 0.277, 22.976], [2.859, 6.742, 21.144], [9.846, 9.394, 21.024], [6.354, 8.015, 24.737], [4.604, 2.804, 22.765], [8.107, 8.059, 22.783], [7.934, 9.667, 19.422], [0.536, 1.828, 18.932], [6.351, 5.204, 24.783], [6.35, -0.042, 24.789], [2.838, 2.04, 20.986], [6.408, 1.518, 21.064], [10.054, 5.571, 19.35], [4.513, 8.245, 20.587], [2.84, 5.869, 19.412], [8.48, 6.846, 19.025], [4.603, 0.276, 22.968], [9.952, 2.578, 17.258], [0.963, 2.816, 20.636], [4.602, 9.311, 24.365], [1.102, 0.278, 22.969], [1.103, 4.058, 24.356], [8.024, 2.932, 20.722], [4.605, 8.056, 22.782], [6.484, 0.595, 18.91], [8.101, 4.057, 24.354], [8.512, 2.635, 15.86], [2.853, -0.039, 24.786], [9.644, 4.101, 20.678], [5.237, 9.676, 19.474], [1.394, 4.436, 19.61], [2.854, 6.647, 23.262], [9.849, 2.765, 24.729], [6.624, 0.143, 16.978], [8.216, 1.874, 18.989], [4.766, 2.89, 20.54], [1.026, 8.346, 20.597], [9.856, 8.017, 24.739], [8.219, 8.038, 20.619], [9.933, 6.842, 21.138], [0.994, 2.557, 16.054], [8.103, 5.532, 22.97], [9.852, 1.395, 23.257], [9.683, 4.491, 17.756], [9.854, 6.648, 23.264], [2.855, 5.206, 24.783], [4.215, 7.204, 18.873], [1.09, 6.921, 18.996], [6.352, 7.324, 21.064], [2.763, 9.31, 20.711], [2.854, 2.765, 24.721], [1.098, 2.805, 22.771], [9.854, -0.04, 24.79], [2.853, 1.394, 23.252], [8.102, 2.805, 22.768], [5.01, 1.957, 18.799], [9.853, 5.205, 24.783], [1.104, 5.53, 22.969], [2.116, 3.303, 12.091], [1.103, 8.056, 22.782], [7.947, 0.781, 15.604], [1.103, 9.312, 24.364], [6.354, 6.648, 23.262], [6.352, 2.763, 24.722], [9.694, 0.24, 19.449], [9.822, 1.542, 21.147], [8.626, 1.144, 13.428], [4.604, 5.53, 22.965], [2.853, 8.018, 24.736], [7.714, 6.705, 14.359], [2.791, 0.267, 18.667], [10.002, 8.257, 16.955], [3.66, 6.256, 14.629], [6.992, 2.666, 12.5], [9.439, 0.467, 17.07], [8.64, 8.557, 9.666], [0.618, 9.473, 18.872], [4.928, 8.85, 16.741], [6.385, 5.454, 18.316], [7.228, 9.601, 12.223], [5.778, 7.452, 12.874], [3.709, 2.981, 16.781], [4.063, 4.37, 19.474], [1.355, 0.274, 15.368], [5.143, 9.815, 13.909], [10.322, 3.807, 14.21], [5.903, 5.868, 10.984]]}, "run_times": ["melt and quench of 2 cells with the learned potential PET-MAD, 64 runs (162 atoms): 2,665 to 5,609 s each on 4 vCPUs (AMD EPYC, Intel Xeon).", "r²SCAN relaxation, 119 runs (162 atoms): 107 to 829 s each on 16 vCPUs (AMD EPYC, Intel Xeon).", "HSE06 single point, 4 runs (162 atoms): 426 to 900 s each on 16 vCPUs (AMD EPYC, Intel Xeon)."]}